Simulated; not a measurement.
{"formula": "BiCrO4F", "space_group": "C2/m", "property": "Bader charges", "method": {"name": "r²SCAN, with Bader's analysis of the density", "program": "our DFT code", "known_error": "In our tests on over 100 crystals, our DFT code's and VASP's mean charges of an element differed by 0.01 e in the median, and by about 0.3 e at most, in perchlorates, where our DFT code's match a calculation with all the electrons."}, "notes": ["Sites are numbered by element in the order of the structure's list, and are given only where an element's atoms differ by 0.05 e or more.", "A Bader charge is not an oxidation state: in a salt it's usually smaller, and in an alloy it also counts how the atoms share the space.", "Our own script averages the atoms' charges, and gives any maximum of the density on a bond between two like atoms of a non-metal or metalloid to those atoms.", "The values leave out spin–orbit coupling."], "structure": {"cell": {"a": 9.503, "b": 7.255, "c": 6.776, "beta": 106.58}, "sites": [["Bi", "4i", 0.2037, 0, 0.1262], ["Cr", "4i", 0.3495, 0, 0.7166], ["O", "4i", 0.2476, 0, 0.4778], ["O", "4i", 0.4801, 0, 0.2741], ["O", "8j", 0.1885, 0.3193, 0.1558], ["F", "4i", 0.0143, 0, 0.8213]], "relaxed_in": "r²SCAN", "starting_structure": "a calculated one from the Alexandria database"}, "values": {"mean_charges_e": {"Bi": 2.23, "Cr": 2.21, "O": -0.93, "F": -0.74}, "charges_of_unlike_sites_e": {"O1": -0.9, "O2": -0.83, "O3": -0.99}, "mean_basin_volumes_Å3": {"Bi": 16.4, "Cr": 7.3, "O": 16.6, "F": 16.1}}, "ground_state": {"method": "r²SCAN", "program": "our DFT code", "energy_above_hull_meV_per_atom": 0, "magnetic_order": "none"}, "notes_on_the_results": {"notes": ["The basins leave out 5% of the cell, where the density is under 0.001 electrons per bohr³.", "The remaining notes are on the crystal's structure and ground state.", "Without spin–orbit coupling, a wide gap in r²SCAN of an oxide of Bi is typically within about 10% of the measured edge of absorption."]}, "run_times": {"this_property": ["Our DFT code, r²SCAN single point with Bader charges (14 atoms, 192 k-points): 9 s on 16 vCPUs (AMD EPYC)."]}}